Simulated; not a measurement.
{"formula": "Tl2ScSbTe4", "space_group": "P2/m", "property": "band gap under pressure", "method": {"name": "r²SCAN+rVV10, from cells of slightly less and more volume with the shape and atoms relaxed, at 0 K", "program": "dft", "known_error": "In our tests of r²SCAN on nine mostly stiff crystals without moments, the gap's dE/d ln V was on average 1.0 eV from the measured one and its dE/dP 7 meV per GPa, though a soft crystal's error per GPa can be many times that."}, "notes": ["The remaining notes are on the crystal's structure and ground state.", "Without spin–orbit coupling, a narrow gap in r²SCAN+rVV10 of a compound of Sb, Te, Hg or Tl can be too wide as well as too narrow.", "With spin–orbit coupling a gap in r²SCAN+rVV10 is usually too narrow, so it needn't be nearer the real one than the gap without."], "caution": "Some of these results are doubtful; see the notes after them.", "structure": {"cell": {"a": 7.55, "b": 4.325, "c": 8.307, "beta": 107.36}, "sites": [["Tl", "1a", 0, 0, 0], ["Tl", "1e", 0.5, 0.5, 0], ["Sc", "1f", 0, 0.5, 0.5], ["Sb", "1g", 0.5, 0, 0.5], ["Te", "2m", 0.2272, 0, 0.7069], ["Te", "2n", 0.2516, 0.5, 0.2875]], "relaxed_in": "r²SCAN+rVV10", "starting_structure": "a calculated one from the Alexandria database"}, "values": {"gap_slope_with_pressure_meV_per_GPa": -99.7, "gap_slope_with_log_volume_eV": 3.77, "least_direct_gap_slope_with_log_volume_eV": 3.79, "hydrostatic_bulk_modulus_GPa": 37.8}, "ground_state": {"method": "r²SCAN+rVV10", "program": "dft", "energy_above_hull_meV_per_atom": 2, "band_gap_eV": 0.26, "band_gap_with_spin_orbit_eV": 0.0, "magnetic_order": "none"}, "notes_on_the_results": {"notes": ["With 1% less and more volume (steps of 0.01 in ln V), and the shape and atoms relaxed, the pressure changes by +0.39 and −0.37 GPa, which is a bulk modulus of 37.8 GPa. Each 1% of volume changes a by 0.28%, b by 0.31% and c by 0.40%, and the angles too.", "The r²SCAN+rVV10 gap changes by −38 meV when squeezed and by +37 meV when stretched, so dE/d ln V is 3.77 eV and dE/dP is −99.7 meV per GPa.", "The least direct gap changes by −39 meV when squeezed and by +37 meV when stretched, so its dE/d ln V is 3.79 eV and its dE/dP is −100.4 meV per GPa.", "Spin–orbit coupling closes the gap in r²SCAN+rVV10, so these values, which leave it out, may be far off."]}, "run_times": {"this_property": ["r²SCAN+rVV10 relaxation in a fixed cell, 7 runs (8 atoms, 144 k-points): from 8 s (1 step) to 17 s (4 steps) on 16 vCPUs (Intel Xeon), summing to 85 s.", "r²SCAN+rVV10 single point with band energies, 3 runs (8 atoms, 96 k-points): from 6 s (bands at 163 k-points) to 14 s (bands at 169 k-points) on 16 vCPUs, summing to 30 s.", "Together these used 31 vCPU-minutes."]}}